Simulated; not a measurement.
{"formula": "WMoTe2Se2", "space_group": "P3m1", "property": "orbital make-up of the electronic states", "method": {"name": "r²SCAN+rVV10, with Löwdin's projections of the states", "program": "our DFT code", "known_error": "In our tests on 61 crystals, our DFT code and VASP agreed within 0.05 eV on a centre and 1 point on a share nine times in ten, but another choice of orbitals often changes a share by 10 to 60% of itself, and typically moves a centre by 0.1 eV, or by 0.3 for an early metal's d and 0.7 for a metal's p."}, "notes": ["Our DFT code projects the states on free atoms' orbitals, made orthogonal by Löwdin's method, and our own script averages over energy, so counts and shares are approximate.", "A shell's centre is the mean energy of the middle 80% of its filled states, over all its element's atoms, and its marks are the means around their 10% and 90% points. Its count includes its share of the bonds, so a formally empty shell has one too.", "Energies are from the valence-band top, and states are counted down to −17 eV. A shell may have gaps between its marks, so its centre is a mean and needn't be a level. Weight in a distant band can pull a mark far out, and the centre too.", "The shares of the highest filled and the lowest empty state are means over any states that are degenerate with them. Those within 0.3 eV can differ, since a flatter band nearby can outweigh that state.", "The rest of the states lies in shells that aren't named, such as most elements' outer s, or in no orbital, as between the atoms. Most metals' empty p shells aren't projected on, so their neighbours' counts and shares take in part of that weight.", "These states are calculated without spin–orbit coupling, which would split Se 4p, Te 5p and W 5d, and could mix or swap the make-up of the band edges.", "The remaining notes are on the crystal's structure and ground state.", "The ground state's two gaps alone don't show whether spin–orbit coupling has inverted the bands.", "With spin–orbit coupling a gap in r²SCAN+rVV10 is usually too narrow, unless the bands are inverted, so it needn't be nearer the real one than the gap without."], "caution": "The crystal's structure or ground state is in some doubt; see the notes after the results.", "values": {"filled_shells": {"W 5d": {"electrons_per_atom": 5.1, "centre_eV": -2.9, "lower_mark_eV": -7.3, "upper_mark_eV": -0.7}, "Mo 4d": {"electrons_per_atom": 5.3, "centre_eV": -2.8, "lower_mark_eV": -6.9, "upper_mark_eV": -0.8}, "Te 5s": {"electrons_per_atom": 1.8, "centre_eV": -11.37, "lower_mark_eV": -12.8, "upper_mark_eV": -6.3}, "Te 5p": {"electrons_per_atom": 4.1, "centre_eV": -3.25, "lower_mark_eV": -5.8, "upper_mark_eV": -0.9}, "Se 4p": {"electrons_per_atom": 4.2, "centre_eV": -3.91, "lower_mark_eV": -6.0, "upper_mark_eV": -1.9}}, "shares_within_0.3_eV_of_the_valence_band_top_percent": {"Te 5p": 36, "W 5d": 31, "Mo 4d": 25, "Se 4p": 2, "the rest": 5}, "shares_within_0.3_eV_of_the_conduction_band_bottom_percent": {"Mo 4d": 75, "Se 4p": 11, "W 5d": 8, "the rest": 6}, "shares_of_the_highest_filled_state_percent": {"W 5d": 78, "Te 5p": 15, "Mo 4d": 1, "the rest": 5}, "shares_of_the_lowest_empty_state_percent": {"Mo 4d": 83, "Se 4p": 10, "the rest": 7}}, "structure": {"cell": {"a": 3.415, "c": 27.351}, "sites": [["W", "1a", 0, 0, 0], ["W", "1b", "1/3", "2/3", 0.2505], ["Mo", "1a", 0, 0, 0.5], ["Mo", "1b", "1/3", "2/3", 0.7495], ["Te", "1a", 0, 0, 0.1829], ["Te", "1a", 0, 0, 0.3181], ["Te", "1a", 0, 0, 0.6821], ["Te", "1a", 0, 0, 0.8169], ["Se", "1b", "1/3", "2/3", 0.0595], ["Se", "1b", "1/3", "2/3", 0.4407], ["Se", "1b", "1/3", "2/3", 0.5593], ["Se", "1b", "1/3", "2/3", 0.9405]], "relaxed_in": "r²SCAN+rVV10", "starting_structure": "a calculated one from the Alexandria database"}, "ground_state": {"method": "r²SCAN+rVV10", "program": "our DFT code", "energy_above_hull_meV_per_atom": 53, "magnetic_order": "none"}, "notes_on_the_results": {"notes": ["The remaining notes are on the crystal's structure and ground state.", "Another structure of this formula, one from the Materials Project in space group P-3m1, lies 18 meV per atom below the crystal.", "In r²SCAN+rVV10, a gap as narrow as this crystal's is often half the real one, or less."]}, "run_times": {"this_property": ["Our DFT code, r²SCAN+rVV10 single point with density of states (12 atoms, 300 k-points, 1,083-point k-mesh for the density of states): 78 s on 16 vCPUs (Intel Xeon)."]}}